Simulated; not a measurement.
{"formula": "Ti3CoRh2", "space_group": "P4/mmm", "property": "magnetic ground state among collinear orders", "method": {"name": "r²SCAN", "program": "dft", "known_error": "On metals of V to Ni other than oxides and halides in our tests, it told rightly whether a magnet has a net moment or is an antiferromagnet in 82 of 96, made strong magnets' net moments 14% too large on average, and gave moments to 13 of 22 that have no magnetic order. Its competing phases and elements may have used any of our builds. Put on one zero, their energies agreed within 0.13 meV per atom in nine of ten, but about one magnetic run in fifty ended in another state."}, "notes": ["The moments are spins alone, and a site's is that within a sphere whose radius is about 0.4 of its atom's shortest bond.", "r²SCAN puts the magnetic metals Cr, Fe and Co too low in energy beside many of their compounds, so one that has been made can seem unstable, most of all where that element is among its competing phases.", "Plain r²SCAN's moments in the antiferromagnetic metals that we tested were about right where the measured ones are large, but 1 to 2 μB too high where those are about 2 μB or less. Plain r²SCAN also gives moments, small or large, to many metals that have no magnetic order."], "caution": "Some of these results are doubtful; see the notes after them.", "values": {"magnetic_order": "antiferromagnetic", "kind_of_order_is_decided_in_this_method": true, "net_moment_μB_per_formula_unit": 0.0, "site_moments_μB": {"Co": [1.59, -1.59], "Rh": [0.08, -0.08]}, "list_of_orders": [{"order": "the ground state's order (spins opposed in none of the Co–Co pairs at 3.04 Å and all at 9.29 Å)", "energy_meV_per_magnetic_atom": -15.6}, {"order": "parallel spins", "energy_meV_per_magnetic_atom": 0}, {"order": "spins opposed in half of the Co–Co pairs at 3.04 Å and none at 9.29 Å", "energy_meV_per_magnetic_atom": 29}, {"order": "spins opposed in all of the Co–Co pairs at 3.04 Å and none at 9.29 Å", "energy_meV_per_magnetic_atom": 30}]}, "structure": {"cell": {"a": 3.04, "c": 9.287}, "sites": [["Ti", "1a", 0, 0, 0], ["Ti", "2g", 0, 0, 0.3424], ["Co", "1d", 0.5, 0.5, 0.5], ["Rh", "2h", 0.5, 0.5, 0.1686]], "relaxed_in": "r²SCAN", "starting_structure": "a calculated one from the Alexandria database"}, "ground_state": {"method": "r²SCAN", "program": "dft", "energy_above_hull_meV_per_atom": 10}, "notes_on_the_results": {"notes": ["By their coarse meshes of k-points, the list's energies can be several meV off.", "Spins are parallel out to 9.12 Å, and opposed in all of the Co–Co pairs at 9.29 Å and in none at 9.61 Å. The spins form alternating (001) layers, 9.3 Å apart.", "This is the lowest state found from 13 collinear starts. The list's distances and energies, per Co, are from rougher runs with fewer k-points, on one structure close to the final one. With the two compared states relaxed and with the full k-points, this state lies 27 meV per Co below the state that parallel spins led to. Some spins of a parallel start turned over by themselves, so there is no relaxed parallel state to compare with."]}}